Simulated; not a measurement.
{"fragment": "CHNH2", "formula": "CH3N", "face": "IrAl(110)", "about": "Part of a network of reactions for the thermal atomic layer deposition of IrAl on itself. The slab was cut from the crystal at rev-vdW-DF2's lattice (a = 3.006 Å), and is 6.5 Å thick, with its lowest 50% of atoms held and Al and Ir outermost. In rev-vdW-DF2 it had the lowest surface energy, by only 1 to 3%, of 8 endings of 5 low-index faces that aren't polar, each in its smallest cell, at chemical potentials midway between those of the film's equilibria with its two neighbouring solids. In rev-vdW-DF2's tests of this slab with Cl, CO and an adatom, a finer k-mesh than the energies' moved an energy of adsorption by up to 0.04 eV (2.2%), a wider cell (where the site was the same) by 0.02 eV (1.0%), and more held layers by 0.08 eV (4.1%), where the percentages are of those energies' mean size.", "method": "Plane-wave PAW DFT. rev-vdW-DF2 made the structures and vibrations, from starts that learned potentials proposed, and r²SCAN+rVV10, optB88-vdW and RPBE are single points on those structures. optB88-vdW is close kin to rev-vdW-DF2, so their agreement shows little, and RPBE has no dispersion, so it binds large fragments too weakly. A star marks what is adsorbed. Each fragment is alone in its cell on a clean face, where a film that grows is crowded and rough. Energies are electronic, with no zero-point energy unless they say so. The slab is Al32Ir32, with its lowest 32 atoms held, in a cell of 1.02 nm² by 22.5 Å, with a dipole correction. Its k-mesh is 2×2 shifted for structures and 3×3 for energies, which are extrapolated from a Gaussian smearing of 0.2 eV. Each energy had a search for lower electronic states. rev-vdW-DF2's also tested for a magnet, and the other methods have spin only where it found one. Free molecules and solids were relaxed in rev-vdW-DF2 too, in cells and meshes of their own, and each method has one cutoff for them and the slab. Atoms count as bonded within 1.22 times the sum of their covalent radii plus 0.1 Å, and hollows of different stacking aren't told apart. Wavenumbers are with the slab held still, so by the reduced mass the stretch of a bond to one of its atoms is too low, by up to about half where that atom is much the lighter.", "search": "The learned potential PET-MAD relaxed 40 starts, which were made by docking it at random sites. It then tried 16 changes to the lowest. Another learned potential relaxed 96 more starts. DFT relaxed 4 of the proposed structures.", "known_errors": ["Against 9 binding energies of H, O and small molecules on Ru, Rh and Ir, derived from measurements, the mean absolute error was 0.33 eV (29% of the mean size) in rev-vdW-DF2, 0.49 (43%) in r²SCAN+rVV10, 0.33 (29%) in optB88-vdW and 0.29 (25%) in RPBE. In rev-vdW-DF2, all of them were too strong. RPBE's error is mostly that of NH₃ and two alkanes, which it binds too weakly or not at all. In rev-vdW-DF2, 7 differences between them of over 0.2 eV (0.61 on average) were 25% off, and 100% had the right sign. So rev-vdW-DF2 missed our pass mark (0.2 eV and 25%, with differences under 50% off and 85% right in sign). Trends between faces are barely tested. No measured case had a halogen, a precursor or a large ligand, or was on Mo or a compound.", "A random 75 early fragments were searched again, about three times as hard and from another seed. In rev-vdW-DF2 that found a state over 0.1 eV lower (3% of a mean formation energy) in 6 of them, by at most 0.8 eV. The larger ones among them had had about 50 to 65 starts on PET-MAD, where later ones have 112."], "formation_energy_eV": {"reaction": "CH4(g) + NH3(g) → CHNH2* + 2 H2(g)", "rev-vdW-DF2": 0.68, "r²SCAN+rVV10": 0.72, "optB88-vdW": 0.71, "RPBE": 1.31, "range": "0.63 eV, 74% of their mean size (0.04 eV without RPBE)", "signs": "agree"}, "in_rev-vdW-DF2": {"bonded": "C to 1 Ir", "bonds_to_the_slab_Å": {"C1–Ir(s)": [1.97]}, "own_bonds_Å": {"C1–H2": 1.1, "C1–N3": 1.33, "N3–H4": 1.03, "N3–H5": 1.02}, "bader_charge_e": 0.1, "bader_charges_e": {"C1": 0.4, "H2": 0.04, "N3": -1.15, "H4": 0.41, "H5": 0.4}, "work_function_eV": {"clean": 5.22, "with_it": 4.17}, "d_band_centre_of_the_bonded_atoms_when_clean_eV": -1.69, "largest_move_of_a_slab_atom_Å": 0.19, "wavenumbers_cm-1": "74 109 175 322 511 563 653 989 1083 1318 1372 1574 2981 3273 3488", "poses_and_their_eV_above_it_on_the_structures_mesh": [["C to 1 Ir", 0.0], ["C to 1 Al and 2 Ir; N to 1 Al", 0.2], ["C to 1 Ir", 0.23]], "structure_Å": "C1 0.00 0.00 1.92; H2 0.54 0.77 2.49; N3 -0.61 -0.86 2.73; H4 -1.16 -1.63 2.33; H5 -0.55 -0.78 3.74; Ir(s) 0.01 0.02 -0.05"}, "run_times": ["a search for a fragment's poses with the learned potential PET-MAD (69 atoms): 92 s on 16 vCPUs (AMD EPYC).", "relaxations with a learned potential, and not DFT (69 atoms): 10 s on one shared H100.", "rev-vdW-DF2 relaxation of a slab, 5 runs (64 to 69 atoms): 18 to 187 s each on 16 vCPUs (AMD EPYC, Intel Xeon).", "rev-vdW-DF2 single point on a slab, with a search for lower electronic states, 3 runs (64 to 69 atoms): 18 to 835 s each on 16 vCPUs (AMD EPYC, Intel Xeon).", "r²SCAN+rVV10 single point on a slab, with a search for lower electronic states, 2 runs (64 to 69 atoms): 67 to 84 s each on 16 vCPUs (AMD EPYC).", "optB88-vdW single point on a slab, with a search for lower electronic states, 2 runs (64 to 69 atoms): 24 to 90 s each on 16 vCPUs (AMD EPYC, Intel Xeon).", "RPBE single point on a slab, with a search for lower electronic states, 2 runs (64 to 69 atoms): 18 to 37 s each on 16 vCPUs (AMD EPYC, Intel Xeon).", "rev-vdW-DF2 force constants of an adsorbate by finite differences in the DFT code (69 atoms): 636 s on 16 vCPUs (Intel Xeon)."]}